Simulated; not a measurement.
{"formula": "Zn2Ge3O8", "space_group": "C2/m", "property": "electronic permittivity and Born charges", "method": {"name": "HSE06 perturbation theory, with the ions held, on the structure from r²SCAN", "program": "dft", "known_error": "In our tests of HSE06 on 19 crystals without moments, the electronic permittivity was typically 2% from the measured one, and at worst 35% too low."}, "notes": ["The indices and the reflectance, at normal incidence, hold well below the gap and above the vibrations, and the polarisability is by Clausius and Mossotti's relation. A single permittivity is a mean over directions, and the single index and the reflectance follow from the mean electronic permittivity. The principal indices are listed lowest first, and the birefringence is their spread.", "Tensors have x along a and y in the plane of a and b, and a Born tensor is that of the atom at its site's listed position, with a row for each direction of the field. An element's sites are numbered in the structure's order.", "The structure's stability wasn't tested in HSE06.", "The remaining notes are on the crystal's structure and ground state.", "The gap in r²SCAN is typically 20 to 30% too narrow, by our tests."], "caution": "The crystal's structure or ground state is in some doubt; see the notes after the results.", "structure": {"cell": {"a": 9.794, "b": 5.693, "c": 4.926, "beta": 101.47}, "sites": [["Zn", "4i", 0.2929, 0, 0.9027], ["Ge", "2a", 0, 0, 0], ["Ge", "4h", 0, 0.2578, 0.5], ["O", "4i", 0.0993, 0, 0.3664], ["O", "4i", 0.3944, 0, 0.6006], ["O", "8j", 0.1137, 0.2261, 0.8645]], "relaxed_in": "r²SCAN", "starting_structure": "a calculated one from the Alexandria database"}, "values": {"electronic_permittivity": 3.56, "refractive_index": 1.89, "principal_refractive_indices": [1.821, 1.912, 1.923], "birefringence": 0.103, "reflectance_below_the_gap": 0.094, "electronic_polarisability_Å3_per_formula_unit": 14.8, "electronic_permittivity_tensor": [[3.33, 0, -0.07], [0, 3.7, 0], [-0.07, 0, 3.64]], "born_charges_e": [{"site": "Zn", "mean": 2.37, "tensor": [[2.72, 0, 0.07], [0, 2.31, 0], [0.16, 0, 2.08]]}, {"site": "Ge1", "mean": 3.72, "tensor": [[3.29, 0, -1.02], [0, 3.69, 0], [-0.57, 0, 4.19]]}, {"site": "Ge2", "mean": 3.8, "tensor": [[2.69, 0, 0.28], [0, 4.47, 0], [-0.11, 0, 4.25]]}, {"site": "O1", "mean": -1.99, "tensor": [[-1.45, 0, 0.07], [0, -2.17, 0], [0.21, 0, -2.35]]}, {"site": "O2", "mean": -1.95, "tensor": [[-1.82, 0, 0.46], [0, -2.3, 0], [0.54, 0, -1.72]]}, {"site": "O3", "mean": -2.05, "tensor": [[-1.89, -0.2, -0.18], [-0.25, -2.08, 0.08], [-0.26, 0.04, -2.18]]}]}, "ground_state": {"method": "r²SCAN", "program": "dft", "energy_above_hull_meV_per_atom": 34, "magnetic_order": "none"}, "notes_on_the_results": {"notes": ["The remaining notes are on the crystal's structure and ground state.", "Another structure of this formula, one from the Materials Project in space group P4_332, lies 28 meV per atom below the crystal."]}, "run_times": {"this_property": ["HSE06 single point (13 atoms, 36 k-points): 11 s on 16 vCPUs (AMD EPYC).", "HSE06 DFPT permittivity and Born charges with their ground state (13 atoms, 36 k-points, further k-points of its own for the field's response): 77 s on 16 vCPUs (AMD EPYC).", "Together these used 23 vCPU-minutes."]}}